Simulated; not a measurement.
{"formula": "WMo2Cr", "space_group": "F-43m", "property": "optical response and colour of a metal", "method": {"name": "r²SCAN", "program": "dft", "known_error": "In our tests on 21 metals, its reflectance near 633 nm missed the measured one by 4 percentage points in the median, but by 19 to 28 in copper, TiN and AuAl₂, and in an earlier test by 38 in VN."}, "notes": ["The spectrum is that of independent particles, without local fields or spin–orbit coupling. The free electrons' damping isn't calculated, but taken as 0.1 eV. The transitions between bands are smeared by 0.1 eV, and their lifetimes, which would smooth peaks and dips, are left out.", "A reflectance is a flat surface's at normal incidence, and the colour is that of its mirror reflection in daylight. They and ε are means over polarisations. The film is free-standing and has that mean ε, and the sunlight is AM1.5G. The sphere is far smaller than the wavelength, and a value for a range is a mean over photon energy.", "These are the figures of the magnetic order that is given, and can change much with that order. The plasma energy and colour can be far off if the moments are false.", "The lowest plasmon is taken as the first energy at which ε₁ rises through zero with an ε₂ under 2, or under 5 if that zero is sharp. The strongest peak of energy loss can lie far higher. Over 8 eV ε₁ often grazes zero, so the plasmon can be many eV wide, and another zero could have counted. Its energy hasn't been tested against measurement.", "The remaining notes are on the crystal's structure and ground state.", "r²SCAN puts the magnetic metals Cr, Fe and Co too low in energy beside many of their compounds, so one that has been made can seem unstable, most of all where that element is among its competing phases.", "r²SCAN can give a metal moments that are too large, or that the real one lacks, and can choose the wrong order."], "structure": {"cell": {"a": 6.177}, "sites": [["W", "4a", 0, 0, 0], ["Mo", "4b", 0.5, 0.5, 0.5], ["Mo", "4c", 0.25, 0.25, 0.25], ["Cr", "4d", 0.75, 0.75, 0.75]], "relaxed_in": "r²SCAN", "starting_structure": "a calculated one from the Open Quantum Materials Database"}, "values": {"unscreened_plasma_energy_of_free_electrons_eV": 5.53, "lowest_plasmon_eV": 11.09, "interband_onset_eV": null, "reflectance_percent": {"450 nm": 61, "550 nm": 59, "633 nm": 58, "650 nm": 58}, "permittivity_at_633_nm": {"ε1": 5.2, "ε2": 30}, "interband_ε2": {"0.5 eV": 80, "0.75 eV": 47, "1 eV": 76, "1.25 eV": 47, "1.5 eV": 36, "2 eV": 30, "3 eV": 25, "5 eV": 19}, "colour_CIELAB": {"L*": 81, "a*": -1, "b*": -2, "C*": 2}, "sunlight_absorbed_by_an_opaque_piece_percent": 35, "daylight_through_a_10_nm_film_percent": 13, "absorption_of_a_small_sphere_in_water_um2_per_um3": {"400 to 700 nm": 8.4, "700 to 1350 nm": 3.4}, "mean_interband_ε2_from_800_to_2500_nm": 56}, "ground_state": {"method": "r²SCAN", "program": "dft", "energy_above_hull_meV_per_atom": 119, "magnetic_order": "ferromagnetic"}, "notes_on_the_results": {"notes": ["The mean ε₁ first rises through zero at 0.84 eV, but with an ε₂ of 49 that is too damped to count as a plasmon. The lowest zero that is sharp, or has little loss, is the plasmon at 11.09 eV.", "Up to 8 eV, the mean ε₂ of the transitions between bands has a local peak of 79 at 1.0 eV. It is already over 1 at 0.3 eV, the lowest energy that is looked at, so no onset is given. A clear window, in which it stays under 1 just above the plasmon, is looked for only where the plasmon lies under 5 eV.", "The absorption of a small sphere of it in water has no strong, clear peak between 0.5 and 5 eV, but rises to 25 μm² per μm³ by 5 eV. The sphere's plasmon needs ε₁ near −3.5 and a small ε₂."]}, "run_times": {"this_property": ["r²SCAN single point with independent-particle optics (4 atoms, 15×15×15 k-mesh, 68 bands, k·p interpolation between the k-points, spin-polarised): 1.7 min on 4 vCPUs (AMD EPYC)."]}}